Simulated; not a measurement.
{"formula": "Sr2PtAg3Sn4", "space_group": "P-4m2", "property": "relaxed structure and formation energy", "method": {"name": "r²SCAN", "program": "dft", "known_error": "On alloys and other crystals with few anions or none in our tests, it missed measured formation enthalpies by 0.05 eV per atom and volumes by 1.5% on average. Its competing phases and elements may have used any of our builds. Put on one zero, their energies agreed within 0.13 meV per atom in nine of ten, but about one magnetic run in fifty ended in another state."}, "notes": ["A learned potential took the relaxation's first steps, and DFT finished it. No distortion of lower symmetry was looked for, except any that an order of spins or orbitals brings, so the crystal may be unstable against one.", "The values with spin–orbit coupling rest on a further run, with no atom moved. All the others leave it out.", "The hull is built from a list of measured and predicted phases of these elements, in the same method. Most of those were relaxed by a learned potential and then loosely by DFT, which in a few left the potential's cell as it was.", "In our tests the cohesive energies of 22 transition metals missed by 0.4 eV per atom on average, and a compound carries its elements' errors in proportion.", "The states at the Fermi level are averaged over about 0.1 eV.", "A label such as Ag1 counts that element's sites, in the structure's order.", "The formation energy is relative to fcc Sr (ferromagnetic in r²SCAN, unlike the real metal; the moments lower that metal by about 8 meV per Sr atom), fcc Pt, fcc Ag and grey Sn.", "Our list of phases has no other structure of this formula, so none was compared.", "r²SCAN puts grey tin, the reference for Sn, about 0.1 eV per atom too far below white tin, the metal (against the real difference in Mehl et al., arXiv:2010.07168). So a metal's formation energy can be about 0.1 eV too high for each Sn atom, as our fit to measured intermetallics also finds, with a wide scatter. That changes its energy above the hull only where elemental Sn is a competing phase."], "structure": {"cell": {"a": 4.7, "c": 11.307}, "sites": [["Sr", "2g", 0, 0.5, 0.2376], ["Pt", "1a", 0, 0, 0], ["Ag", "1b", 0.5, 0.5, 0], ["Ag", "2g", 0, 0.5, 0.641], ["Sn", "1c", 0.5, 0.5, 0.5], ["Sn", "1d", 0, 0, 0.5], ["Sn", "2g", 0, 0.5, 0.8805]], "relaxed_in": "r²SCAN", "before_relaxation": {"source": "a calculated one from the Alexandria database", "space_group": "P-4m2", "cell": {"a": 4.76, "c": 11.305}, "sites": [["Sr", "2g", 0, 0.5, 0.2366], ["Pt", "1a", 0, 0, 0], ["Ag", "1b", 0.5, 0.5, 0], ["Ag", "2g", 0, 0.5, 0.6406], ["Sn", "1c", 0.5, 0.5, 0.5], ["Sn", "1d", 0, 0, 0.5], ["Sn", "2g", 0, 0.5, 0.8809]]}}, "values": {"formation_energy_eV_per_atom": -0.457, "energy_above_hull_meV_per_atom": 56, "cohesive_energy_eV_per_atom": 3.55, "band_gap_eV": 0.0, "states_at_fermi_level_per_eV_per_atom": 0.44, "unenhanced_sommerfeld_coefficient_mJ_per_K2_per_mol_of_atoms": 1.03, "density_g_per_cm3": 7.77, "volume_Å3_per_atom": 24.98, "magnetic_order": "none", "formation_energy_with_spin_orbit_eV_per_atom": -0.45, "band_gap_with_spin_orbit_eV": 0.0, "states_at_fermi_level_with_spin_orbit_per_eV_per_atom": 0.44, "dimensions_of_bonding": 3, "is_polar": false, "nearest_neighbours_Å": {"Ag–Sn": 2.71, "Pt–Sn": 2.71, "Sr–Pt": 3.57}, "neighbours": {"Sr": "2 Pt at 3.57 Å, 6 Ag (2 at 3.57 and 4 at 3.60 Å) and 8 Sn (4 at 3.58 and 4 at 3.78 Å) [1 more Sn at 4.04 Å]", "Pt": "4 Sn at 2.71 Å, 4 Ag at 3.32 Å and 4 Sr at 3.57 Å", "Ag1": "4 Sn at 2.71 Å, 4 Pt at 3.32 Å and 4 Sr at 3.57 Å", "Ag2": "5 Sn (1 at 2.71 and 4 at 2.84 Å) and 4 Sr at 3.60 Å", "Sn1 and Sn2": "4 Ag at 2.84 Å, 4 Sn at 3.32 Å and 4 Sr at 3.78 Å [distorted cuboctahedron]", "Sn3": "3 Ag at 2.71 Å, 2 Pt at 2.71 Å and 4 Sr at 3.58 Å [1 more Sr at 4.04 Å]"}, "lowest_mixture_of_other_formulas": [{"formula": "SrAg2Sn2", "space_group": "I4/mmm", "share_of_atoms": 0.5, "formation_energy_eV_per_atom": -0.381, "structure_is_from": "the Materials Project"}, {"formula": "SrPtSn2", "space_group": "Cmcm", "share_of_atoms": 0.4, "formation_energy_eV_per_atom": -0.806, "structure_is_by_analogy": true}, {"formula": "Ag", "share_of_atoms": 0.1}], "energy_above_that_mixture_meV_per_atom": 56}, "notes_on_the_results": {"notes": ["No lower state came from starting with parallel spins."]}, "run_times": {"relaxation_and_ground_state": ["The learned potential PET-MAD, first guess at the structure, which DFT may not use (10 atoms): 13 s on 4 vCPUs (AMD EPYC).", "r²SCAN single point, 5 runs (10 atoms): from 15 s (128 k-points, light settings) to 34 s (384 k-points) on 4 vCPUs (AMD EPYC), summing to 1.9 min.", "r²SCAN relaxation (10 atoms, 144 k-points, 6 steps): 41 s on 4 vCPUs (AMD EPYC).", "r²SCAN relaxation (10 atoms, 384 k-points, 5 steps): 20 s on 16 vCPUs (AMD EPYC).", "r²SCAN single point with band energies (10 atoms, 196 k-points, bands at 101 k-points): 15 s on 16 vCPUs (AMD EPYC).", "r²SCAN single point with density of states (10 atoms, 72 k-points, 576-point k-mesh for the density of states): 35 s on 4 vCPUs (AMD EPYC).", "r²SCAN+SOC single point with density of states (10 atoms, 72 k-points, 576-point k-mesh for the density of states): 33 s on 16 vCPUs (AMD EPYC).", "Together these used 32 vCPU-minutes."]}}